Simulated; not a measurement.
{"formula": "CaZnF4", "space_group": "I4_1/a", "property": "Raman spectrum", "method": {"name": "harmonic modes at Γ, from force constants, Born charges and Raman tensors by perturbation theory in r²SCAN, with Placzek's formula for a powder's areas at 532 nm and 300 K, off resonance", "program": "The DFT code, with our own scripts for the modes, their symmetries and their areas", "known_error": "In our tests on 40 insulators, half of 110 measured Raman lines were met within 1.4%, and nine in ten within 7%; the line of largest area was the one that is measured strongest in 8 of 10 crystals (whose spectra we took from memory), and no efficiency was set against a measured one."}, "notes": ["Strongest means of largest area. Widths aren't calculated, and a narrow line may stand taller.", "Only a few kinds of bond are examined in naming a mode's motion, so it may also stretch others.", "The remaining notes are on the crystal's structure and ground state.", "The gap of a halide in r²SCAN is typically 25 to 35% too narrow, by our tests."], "caution": "The crystal's structure or ground state is in some doubt; see the notes after the results.", "structure": {"origin_choice": 2, "cell": {"a": 5.256, "c": 10.988}, "sites": [["Ca", "4a", 0, 0.25, 0.125], ["Zn", "4b", 0, 0.25, 0.625], ["F", "16f", 0.1795, 0.0095, 0.2857]], "relaxed_in": "r²SCAN", "starting_structure": "a measured one from the Crystallography Open Database"}, "values": {"lines_allowed_by_symmetry": 13, "strongest_line_cm-1": 481, "strongest_line_percent_of_area": 26, "strongest_line_efficiency_1e-9_per_cm_per_sr": 11, "total_efficiency_1e-9_per_cm_per_sr": 43, "lines": [{"frequency_cm-1": 79, "symmetry": "Bg", "area_percent_of_strongest": 25, "kinetic_energy_and_motion": "Zn 64%, F 30%; shifts ZnF₄ groups"}, {"frequency_cm-1": 128, "symmetry": "Eg", "area_percent_of_strongest": 36, "kinetic_energy_and_motion": "Zn 62%, F 31%; shifts ZnF₄ groups"}, {"frequency_cm-1": 137, "symmetry": "Ag", "area_percent_of_strongest": 28, "kinetic_energy_and_motion": "F 100%; turns ZnF₄ groups"}, {"frequency_cm-1": 188, "symmetry": "Eg", "area_percent_of_strongest": 3, "kinetic_energy_and_motion": "F 59%, Ca 31%"}, {"frequency_cm-1": 202, "symmetry": "Bg", "area_percent_of_strongest": 18, "kinetic_energy_and_motion": "F 78%; bends ZnF₄ groups"}, {"frequency_cm-1": 206, "symmetry": "Ag", "area_percent_of_strongest": 52, "kinetic_energy_and_motion": "F 100%; bends ZnF₄ groups"}, {"frequency_cm-1": 246, "symmetry": "Eg", "area_percent_of_strongest": 27, "kinetic_energy_and_motion": "F 47%, Ca 42%"}, {"frequency_cm-1": 274, "symmetry": "Bg", "area_percent_of_strongest": 26, "kinetic_energy_and_motion": "Ca 54%, F 43%"}, {"frequency_cm-1": 304, "symmetry": "Eg", "area_percent_of_strongest": 42, "kinetic_energy_and_motion": "F 77%, Ca 19%"}, {"frequency_cm-1": 320, "symmetry": "Bg", "area_percent_of_strongest": 14, "kinetic_energy_and_motion": "F 63%, Ca 30%; bends ZnF₄ groups"}, {"frequency_cm-1": 433, "symmetry": "Bg", "area_percent_of_strongest": 3, "kinetic_energy_and_motion": "F 86%; stretches Zn–F antisymmetrically"}, {"frequency_cm-1": 459, "symmetry": "Eg", "area_percent_of_strongest": 4, "kinetic_energy_and_motion": "F 85%; stretches Zn–F antisymmetrically"}, {"frequency_cm-1": 481, "symmetry": "Ag", "area_percent_of_strongest": 100, "kinetic_energy_and_motion": "F 100%; stretches Zn–F symmetrically"}], "optical_modes_by_where_symmetry_allows_them": {"Raman": "3Ag + 5Bg + 5Eg", "infrared": "4Au + 4Eu", "neither Raman nor infrared": "3Bu"}, "mean_electronic_permittivity": 2.27}, "ground_state": {"method": "r²SCAN", "program": "dft", "energy_above_hull_meV_per_atom": 13, "magnetic_order": "none"}, "notes_on_the_results": {"notes": ["In the vibration at 481 cm⁻¹, with the largest move of an atom taken as 0.1 Å, the first-order changes of length include +0.10 Å for Zn–F (1.93 Å long) and −0.06 Å for Ca–F (2.32 to 2.37 Å long).", "A separate calculation of its harmonic spectrum, by frozen waves, found no imaginary mode at its own wavevectors.", "The remaining notes are on the crystal's structure and ground state.", "Learned potentials relaxed some other structures of this formula and put them higher, and DFT didn't calculate them, so one may still be lower."]}, "run_times": {"this_property": ["r²SCAN DFPT Γ-point phonons, permittivity and Born charges with their ground state (12 atoms, 75 k-points, further k-points of its own for the field's response): 14 s on 16 vCPUs (AMD EPYC).", "r²SCAN DFPT Raman tensors and χ⁽²⁾ with their ground state (12 atoms, 3×3×3 k-mesh, 4×4×4 k-mesh for the density and further k-points of its own for the field's response): 10 s on 16 vCPUs (AMD EPYC).", "Together these used 6.4 vCPU-minutes."]}}